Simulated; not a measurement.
{"formula": "Ce3Ga", "space_group": "Pm-3m", "property": "surface energy and work function", "of": {"face": "(1 0 0)", "termination": "half a plane of Ce, with CeGa at 2.35 Å beneath it as cut"}, "method": {"name": "r²SCAN on a slab", "program": "dft", "known_error": "In our r²SCAN tests on four faces of Fe and Ni, work functions were 0.25 to 1.0 eV too low, and Fe's mean surface energy matched measurement; other magnets' are untested."}, "notes": ["The slab was started in the crystal's magnetic order, and no other was tried at the face.", "Its f electrons can settle in other orbitals than the crystal's, which isn't checked directly. In our tests that moved a metal's surface energy by about 0.1 J/m², and made an oxide's far too high.", "The surface stress is rough: in our test on one face of a metal, it went from 0.8 to 1.9 N/m with the mesh and the thickness.", "The moments are sizes, for each element's outermost atoms, however deep those lie. Each is within a sphere whose radius is about 0.4 of its atom's shortest bond, so a change in that bond at the face changes the value by that alone.", "The cut leaves half of one plane on each side, and a face that ends in a whole plane can have very different values.", "The cut breaks 27.2 Ce–Ce (3.32 Å) and 18.1 Ce–Ga (3.32 Å) bonds per nm², for the two new faces together.", "The slab is bare and stoichiometric. A learned potential (PET-OMat) chose its cut and starting positions, from which r²SCAN relaxed it, with its middle held. A reconstruction may have been missed, and no other thickness was tried.", "The remaining notes are on the crystal's structure and ground state.", "r²SCAN leaves the 4f electron of trivalent Ce at the Fermi level, which can make an insulator a metal. A partly filled 4f shell has several states in r²SCAN, and a calculation can end in one that is up to 0.1 eV per atom above the lowest.", "r²SCAN can give a metal moments that are too large, or that the real one lacks, and can choose the wrong order."], "caution": "Some of these results are doubtful; see the notes after them.", "values": {"surface_energy_J_per_m2": 1.15, "work_function_eV": 2.7, "tensile_surface_stress_averaged_over_directions_N_per_m": 1.8, "outer_atoms_move_out_from_slab_middle_A": {"Ce": {"least": -0.48, "greatest": -0.2}}, "moment_within_spheres_of_topmost_atoms_μB": {"Ce": 0.95}, "their_moment_within_spheres_in_the_crystal_μB": {"Ce": 1.12}}, "structure": {"cell": {"a": 4.7}, "sites": [["Ce", "3c", 0, 0.5, 0.5], ["Ga", "1a", 0, 0, 0]], "relaxed_in": "r²SCAN", "starting_structure": "a calculated one from the Materials Project", "slab": {"atoms": 24, "thickness_A": 14.1, "surface_cell": {"a": 4.7, "b": 9.4, "gamma": 90.0}}}, "ground_state": {"method": "r²SCAN", "program": "dft", "energy_above_hull_meV_per_atom": 3, "magnetic_order": "ferromagnetic"}, "notes_on_the_results": {"notes": ["Those differ slightly, which adds to the error of any difference between the runs, and can by itself fail a check.", "The final run leaves forces of up to 0.21 eV/Å, so the slab isn't fully relaxed.", "The final run lies 0.02 J/m² below the end of the relaxation, so it may be in another state of its spins or orbitals, in which the atoms weren't relaxed.", "Another cut of this face, which the learned potential puts about as low or lower, wasn't calculated to the end or failed a check.", "The remaining notes are on the crystal's structure and ground state.", "Learned potentials relaxed some other structures of this formula and put them higher, and DFT didn't calculate them, so one may still be lower."]}, "run_times": {"this_property": ["The learned potential PET-OMat, first guess at the structure, which DFT may not use (4 atoms): 6 s on 4 vCPUs (Intel Xeon).", "The learned potential PET-OMat, screening and relaxations of candidate slabs, 3 runs (at most 96 atoms): from 32 s (1 face) to 2.1 min (9 faces) on 16 vCPUs, summing to 3.5 min.", "r²SCAN relaxation in a fixed cell, with its SCF unconverged (12 atoms, 64 k-points, spin-polarised, cell with vacuum): 8.9 min on 16 vCPUs (Intel Xeon).", "r²SCAN relaxation in a fixed cell (12 atoms, 64 k-points, spin-polarised, cell with vacuum, 9 steps): 9.8 min on one H100 GPU.", "r²SCAN relaxation in a fixed cell (24 atoms, 32 k-points, spin-polarised, cell with vacuum, 6 steps): 64 min on 16 vCPUs (AMD EPYC).", "r²SCAN single point, with its SCF unconverged (12 atoms, 144 k-points, spin-polarised, cell with vacuum): 79 min on 4 vCPUs (Intel Xeon 6975P-C).", "r²SCAN single point (12 atoms, 144 k-points, spin-polarised, cell with vacuum): 7.4 min on one H100 GPU.", "r²SCAN single point (24 atoms, 72 k-points, spin-polarised, cell with vacuum): 52 min on 16 vCPUs (Intel Xeon).", "r²SCAN single point, 4 runs (spin-polarised): from 79 s (4 atoms, 2,016 k-points) to 3.9 min (8 atoms, 1,008 k-points) on 4 vCPUs (Intel Xeon), summing to 8.4 min.", "r²SCAN single point, 2 runs (16 atoms, spin-polarised, cell with vacuum): 59 s (81 k-points) and 3.9 min (108 k-points) on 16 vCPUs (Intel Xeon).", "r²SCAN relaxation in a fixed cell, 2 runs (16 atoms, spin-polarised, cell with vacuum): 57 s (36 k-points, 5 steps) and 4.1 min (48 k-points, 6 steps) on 16 vCPUs (Intel Xeon).", "Together these used 43 vCPU-hours and 17 min of an H100.", "These runs were for 4 cuts of its faces together."]}}